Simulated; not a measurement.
{"material": "amorphous Si₆₀La₂₄Al₁₆ oxide", "nominal_atomic_percent": {"Al": 5.71, "La": 8.57, "O": 64.29, "Si": 21.43}, "how_its_cells_were_made": "The learned potential PET-MAD-S 1.6 cooled 6 melts of about 98 atoms (starting temperature 3800 to 4400 K) at 84 to 96 K/ps, with its pressure corrected to DFT's, to 45% of their starting temperature, and then to 300 K in a few ps. VASP, in r²SCAN+rVV10 without spin, then relaxed each glass's atoms and volume at 0 K. Springs kept the hot anions from pairing. So fast a quench leaves more disorder than a real glass has, and the composition may really crystallise or unmix.", "cell": "Number 5 of 6. One cell's values scatter about the glass's.", "atoms_in_the_cell": {"Al": 6, "La": 8, "O": 63, "Si": 21}, "structure": {"method": "A learned potential's quench, last relaxed in r²SCAN+rVV10 by our DFT code.", "cubic_cell_side_angstrom": 11.164, "positions_angstrom": {"Al": [[6.61, 1.07, 4.37], [3.19, 8.19, 5.67], [6.39, 8.64, 8.78], [0.58, 8.7, 4.36], [10.85, 2.23, 9.73], [10.74, 2.92, 6.96]], "La": [[4.26, 5.72, 9.65], [1.61, 0.05, 6.93], [1.63, 3.65, 1.09], [1.17, 10.01, 0.81], [5.68, 3.85, 1.76], [9.35, 3.06, 3.08], [8.91, 5.67, 8.08], [4.74, 8.82, 2.85]], "O": [[0.3, 2.23, 5.54], [6.13, 11.11, 5.61], [4.01, 3.03, 11.06], [0.81, 7.34, 0.52], [0.67, 2.52, 2.96], [6.35, 3.21, 6.54], [5.88, 6.54, 3.89], [6.34, 8.65, 7.06], [3.4, 7.0, 4.38], [0.01, 4.5, 7.6], [4.65, 9.07, 5.17], [4.12, 4.76, 3.11], [8.02, 1.85, 5.07], [0.0, 9.79, 7.15], [3.35, 7.64, 7.28], [6.07, 5.8, 0.25], [2.43, 7.71, 9.67], [7.36, 7.35, 9.53], [7.16, 9.04, 4.56], [7.55, 1.29, 7.72], [9.02, 3.34, 6.9], [4.79, 8.28, 9.37], [2.64, 1.74, 4.58], [6.84, 9.92, 1.26], [5.22, 2.04, 3.93], [9.9, 8.96, 5.07], [4.7, 5.11, 5.77], [0.22, 9.05, 9.94], [0.26, 6.21, 9.37], [9.35, 3.17, 9.84], [1.91, 9.33, 5.32], [7.3, 5.59, 5.92], [3.45, 2.09, 2.08], [9.32, 0.13, 9.21], [10.4, 4.8, 3.98], [0.56, 9.46, 2.82], [10.37, 3.95, 1.02], [7.41, 4.47, 3.49], [9.44, 7.65, 7.32], [0.12, 1.73, 8.12], [4.01, 10.94, 3.16], [2.54, 4.93, 8.51], [1.33, 5.78, 2.5], [9.39, 9.84, 0.35], [8.63, 5.47, 10.64], [6.98, 10.23, 9.16], [2.85, 0.46, 0.12], [7.91, 7.58, 0.93], [2.96, 8.03, 1.72], [8.59, 10.18, 6.98], [5.5, 1.06, 0.78], [10.78, 0.97, 11.05], [8.08, 0.86, 0.27], [2.99, 10.08, 8.31], [1.67, 4.35, 4.64], [8.51, 6.9, 4.01], [0.62, 6.98, 4.69], [7.3, 0.86, 2.76], [0.84, 3.59, 9.97], [2.83, 5.63, 0.48], [7.88, 3.44, 1.02], [8.92, 9.16, 2.72], [6.09, 5.24, 8.17]], "Si": [[6.89, 0.43, 1.27], [4.41, 5.76, 4.3], [3.92, 1.55, 0.53], [0.83, 7.61, 10.05], [6.02, 4.79, 6.65], [6.1, 9.51, 5.76], [7.41, 6.54, 10.94], [8.28, 9.09, 1.26], [7.33, 5.84, 4.29], [7.75, 2.4, 6.57], [3.36, 8.57, 8.6], [3.83, 1.34, 3.51], [8.61, 8.5, 4.14], [8.04, 11.02, 8.25], [1.33, 2.76, 4.41], [2.07, 6.73, 1.38], [9.06, 3.96, 0.06], [1.01, 4.8, 8.85], [0.66, 5.54, 4.02], [9.8, 9.11, 6.79], [9.39, 0.15, 10.8]]}}, "density": {"method": "The volume that VASP's r²SCAN+rVV10 gave after the learned potential's quench.", "known_error": "It was 4% from the measured density (root mean square) in 45 oxide glasses and dense films.", "g_per_cm3": 3.43}, "thermal_conductivity": {"method": "Calculated by the harmonic theory of Allen and Feldman, in r²SCAN+rVV10 without spin, by our plane-wave PAW DFT code. That relaxed the cell's atoms again at its volume, to 0.003 eV/Å, and found its force constants by perturbation theory, at 500 eV and Γ. They were interpolated to 4×4×4 wavevectors, with the long-ranged forces of the Born charges. A mode's diffusivity sums its couplings to the others by the heat flux, and we gave that sum's delta function a Gaussian's standard deviation of 1.4 meV, which is four spacings of the lower half of the modes. The modes have Bose–Einstein statistics, and the structure is frozen at every temperature. Anharmonicity, the long free paths of sound waves, any electrons' heat and a film's interfaces are left out.", "known_error": "It usually reads low, and it failed its check on films. For about 55 bulk oxide glasses at room temperature, it gave a median 0.8 of the measured value, and 0.65 to 1.1 for eight in ten. About a quarter of those were measured as diffusivities, which we multiplied by our own heat capacities. For 19 oxide and nitride films the median was 0.8 too, but that range was 0.5 to 1.6, and it predicted the changes between one laboratory's films no better than assuming none. In–Zn and In–Ga–Zn oxides read 0.45 to 0.75, and no oxide of Hf or Zr could be checked. Other temperatures are nearly unchecked, and the cold values can be much lower still, as Si₃N₄'s was at 100 K.", "at_300_k_w_per_m_k": 0.684, "along_x_y_and_z_at_300_k_w_per_m_k": [0.68, 0.668, 0.704], "by_temperature_w_per_m_k": {"100 K": 0.357, "150 K": 0.483, "200 K": 0.571, "250 K": 0.636, "300 K": 0.684, "400 K": 0.75, "500 K": 0.792, "600 K": 0.819}}, "dielectric_response": {"method": "Perturbation theory in r²SCAN+rVV10 by our DFT code, on a shifted 2×2×2 mesh, with the ions' part from the harmonic modes at Γ. One soft mode can dominate that part in a cell.", "known_error": "These weren't themselves checked against measurements. In 356 oxide cells both constants were a median 2% above those of a method in VASP, whose static constant erred by about 25% against measured oxides. That one was 1.6 to 1.8 times too high for five of nine films with much La or Zr, and only 0.4 to 0.6 of the four highest measured constants, those of Nb₂O₅, SrTa₂O₆, LaLuO₃ and a bismuth borate.", "electronic_dielectric_constant": 2.7, "static_dielectric_constant": 8.72, "mean_born_charges_e": {"Al": 2.72, "La": 3.87, "O": -1.82, "Si": 3.2}}, "run_times": ["r²SCAN+rVV10 relaxation, perturbation theory with a field and Allen–Feldman sums in our DFT code (98 atoms): 409 s on 16 vCPUs (AMD EPYC)."]}